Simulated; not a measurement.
{"formula": "Sr4RhTaO8", "space_group": "Cmmm", "property": "point defect", "of": {"defect": "O vacancy", "site": ["O", "4i", 0, 0.1642, 0]}, "method": {"name": "DD-RSH-CAM supercell at one k-point, with the atoms held where r²SCAN left them after a search in PBEsol, and corrected for its size", "program": "VASP 6.6.1, with our DFT code for the band gap and the permittivities, and pydefect 0.10.1 for the correction", "known_error": "Seven anion vacancies' levels were 0.2 eV from measured ones on average."}, "notes": ["Charges from +2 to 0 were calculated, in a supercell of 84 atoms whose images lie 11.1 Å apart. There, at one mean-value k-point, away from Γ, VASP relaxed nine defect structures with PBEsol, and then, with r²SCAN, the best at each charge that the defect held. A relaxation stops, often at its first step in the second functional, once it is predicted to gain under 4 meV more in the first or 8 meV in the second, and that gain is counted. One that runs out of steps may have up to 50 meV left. The size correction (after Kumagai and Oba) uses a static permittivity of 13 to 21 by axis. Of three sites it is on the one that is lowest at a charge of +2, by 0.49 and 0.75 eV in PBEsol. Its other charges were started only there, and on another site its levels may differ.", "VASP then ran DD-RSH-CAM on three of the defect's structures and on the perfect cell, with the atoms held. Those are the states that were stable in r²SCAN or might become so, and the hybrid hasn't tested any other charge. The valence-band top is the perfect cell's highest level, moved by r²SCAN's step from its k-point to the true top, and the gap of 5.2 eV is DD-RSH-CAM's by our DFT code. These values leave out spin–orbit coupling, which hardly changes the ground state's gap. DD-RSH-CAM's share of exact exchange falls from 100% at short range to 22% at long range, which is the inverse of the crystal's electronic permittivity, and is half way between at 0.3 Å. Where a band edge is made of d levels whose shell isn't full, DD-RSH-CAM's gap can be far too wide: by 1 to 3 eV in the monoxides from MnO to NiO (Liu et al., 2020, J. Phys.: Condens. Matter 32, 015502). In our tests it is 0.7 eV too wide in TiO₂, whose shell is empty, and in LiCoO₂, whose cobalt has no moment, it is 6.5 eV where HSE06 gives 4.2.", "The remaining notes are on the crystal's structure and ground state.", "In our tests on compounds of Rh, Ir, Pd, Pt or Au with oxygen or a halogen, the gap in r²SCAN was typically 30 to 50% narrower than HSE06's, which may itself be too wide."], "caution": "Some of these results are doubtful; see the notes after them.", "structure": {"cell": {"a": 5.574, "b": 12.697, "c": 5.568}, "sites": [["Sr", "4i", 0, 0.3524, 0], ["Sr", "4j", 0, 0.1453, 0.5], ["Rh", "2a", 0, 0, 0], ["Ta", "2c", 0.5, 0, 0.5], ["O", "4i", 0, 0.1642, 0], ["O", "4j", 0, 0.34, 0.5], ["O", "8o", 0.2529, 0, 0.2539]], "relaxed_in": "r²SCAN", "starting_structure": "a guess, made by putting other elements into another crystal's structure, and relaxing or resizing it with learned potentials"}, "values": {"host_band_gap_eV": 5.15, "stable_charges": [2, 1, 0], "further_charges_may_be_stable": true, "transition_levels": [{"charges": "+2/+1", "above_valence_band_eV": 1.74, "below_conduction_band_eV": 3.42}, {"charges": "+1/0", "above_valence_band_eV": 2.63, "below_conduction_band_eV": 2.53}]}, "ground_state": {"method": "r²SCAN", "program": "our DFT code", "energy_above_hull_meV_per_atom": 0, "magnetic_order": "none"}, "notes_on_the_results": {"notes": ["As the Fermi level rises through the gap, the defect's charge goes from +2 to +1, then 0. (+2/+1) lies 1.74 eV above the valence-band top and 3.42 eV below the conduction-band bottom. (+1/0) lies 2.63 eV above the valence-band top and 2.53 eV below the conduction-band bottom. No negative state was found to be stable in the gap.", "Counting from the valence-band top, the study from r²SCAN's energies, in HSE06's gap of 3.5 eV, has (+2/+1) at 0.69 eV; (+1/0) at 1.45 eV. That puts (+2/+1) 2.81 eV and (+1/0) 2.04 eV below HSE06's conduction-band bottom.", "At a charge of +2, its nearest Rh (at first 2.09 Å away) moves about 0.05 Å outwards, and its nearest Sr (at first 2.39 Å away) moves about 0.15 Å outwards. At a charge of +1, with one unpaired electron and 70% of the atoms' spin on one Rh, its nearest Rh (at first 2.09 Å away) moves about 0.15 Å inwards, and its nearest Sr (at first 2.39 Å away) moves about 0.1 Å outwards. At a charge of 0, its nearest Rh (at first 2.09 Å away) moves about 0.45 Å inwards, and its nearest Sr (at first 2.39 Å away) moves by under 0.05 Å on average.", "No run was made at a negative charge, since the search stops where PBEsol shows no level of the defect's own for more electrons, so such a state isn't ruled out."]}, "run_times": {"this_property": ["Our DFT code, r²SCAN DFPT permittivity and Born charges with their ground state (14 atoms, 96 k-points, further k-points of its own for the field's response): 24 s on 16 vCPUs (AMD EPYC).", "Our DFT code, RPA@r²SCAN dielectric matrix at one q-point with its ground state (14 atoms, 4 k-points, 822 empty bands, 150 eV screening cutoff): 19 s on 16 vCPUs (Intel Xeon).", "Our DFT code, DD-RSH-CAM single point (14 atoms, 48 k-points): 42 s on 16 vCPUs (Intel Xeon).", "Our DFT code, DD-RSH-CAM's screened stand-in single point with band energies (14 atoms, 48 k-points, bands at 3 k-points): 80 s on 16 vCPUs (Intel Xeon).", "Our DFT code, r²SCAN single point (14 atoms, 48 k-points): 13 s on 4 vCPUs (Intel Xeon).", "Our DFT code, HSE06 single point with band energies (14 atoms, 48 k-points, bands at 3 k-points): 2.2 min on 16 vCPUs (Intel Xeon).", "Our DFT code, r²SCAN single point with band energies (14 atoms, 162 k-points, bands at 4 k-points): 22 s on 4 vCPUs (Intel Xeon).", "Our DFT code, r²SCAN DFPT Γ-point phonons, permittivity and Born charges with their ground state (14 atoms, 96 k-points, further k-points of its own for the field's response): 52 s on 16 vCPUs (AMD EPYC).", "pydefect, finite-size charge corrections, 10 runs: 2 to 4 s each on 4 vCPUs, summing to 27 s.", "Its runs, timed or not, include those on the perfect crystal, and the semilocal search for the defect's structures."]}}